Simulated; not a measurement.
{"formula": "La2Ni4Ga5", "space_group": "Fmmm", "property": "relaxed structure and formation energy", "method": {"name": "r²SCAN", "program": "dft", "known_error": "On alloys and other crystals with few anions or none in our tests, it missed measured formation enthalpies by 0.05 eV per atom and volumes by 1.5% on average. Its competing phases and elements may have used any of our builds. Put on one zero, their energies agreed within 0.13 meV per atom in nine of ten, but about one magnetic run in fifty ended in another state."}, "notes": ["A learned potential took the relaxation's first steps, and DFT finished it. No distortion of lower symmetry was looked for, except any that an order of spins or orbitals brings, so the crystal may be unstable against one.", "The hull is built from a list of measured and predicted phases of these elements, in the same method. Most of those were relaxed by a learned potential and then loosely by DFT, which in a few left the potential's cell as it was.", "In our tests the cohesive energies of 22 transition metals missed by 0.4 eV per atom on average, and a compound carries its elements' errors in proportion.", "The states at the Fermi level are averaged over about 0.1 eV.", "A label such as Ga1 counts that element's sites, in the structure's order.", "The formation energy is relative to double hcp La, ferromagnetic fcc Ni and α-Ga.", "Our list of phases has no other structure of this formula, so none was compared."], "structure": {"cell": {"a": 5.331, "b": 9.355, "c": 15.126}, "sites": [["La", "8i", 0, 0, 0.363], ["Ni", "16m", 0, 0.1534, 0.1307], ["Ga", "4a", 0, 0, 0], ["Ga", "8e", 0.25, 0.25, 0], ["Ga", "8f", 0.25, 0.25, 0.25]], "relaxed_in": "r²SCAN", "before_relaxation": {"source": "a calculated one from the Alexandria database", "space_group": "Fmmm", "cell": {"a": 5.391, "b": 9.368, "c": 15.297}, "sites": [["La", "8i", 0, 0, 0.3647], ["Ni", "16m", 0, 0.1531, 0.1311], ["Ga", "4a", 0, 0, 0], ["Ga", "8e", 0.25, 0.25, 0], ["Ga", "8f", 0.25, 0.25, 0.25]]}}, "values": {"formation_energy_eV_per_atom": -0.54, "energy_above_hull_meV_per_atom": 55, "cohesive_energy_eV_per_atom": 4.24, "band_gap_eV": 0.0, "states_at_fermi_level_per_eV_per_atom": 0.43, "unenhanced_sommerfeld_coefficient_mJ_per_K2_per_mol_of_atoms": 1.01, "density_g_per_cm3": 7.58, "volume_Å3_per_atom": 17.14, "magnetic_order": "none", "dimensions_of_bonding": 3, "is_polar": false, "nearest_neighbours_Å": {"Ni–Ga": 2.42, "La–Ni": 3.03}, "neighbours": {"La": "6 Ni (4 at 3.03 and 2 at 3.24 Å) and 10 Ga (4 at 3.19, 2 at 3.38 and 4 at 3.40 Å)", "Ni": "5 Ga (2 at 2.42, 1 at 2.44 and 2 at 2.55 Å), 1 Ni at 2.87 Å and 3 La (2 at 3.03 and 1 at 3.24 Å) [2 more Ni at 3.22 Å]", "Ga1": "4 Ni at 2.44 Å, 4 Ga at 2.69 Å and 4 La at 3.38 Å [icosahedron]", "Ga2": "4 Ni at 2.55 Å, 4 Ga (2 at 2.67 and 2 at 2.69 Å) and 4 La at 3.40 Å", "Ga3": "4 Ni at 2.42 Å, 2 Ga at 2.67 Å and 4 La at 3.19 Å"}, "lowest_mixture_of_other_formulas": [{"formula": "LaNi2Ga3", "space_group": "Cmcm", "share_of_atoms": 0.682, "formation_energy_eV_per_atom": -0.612, "structure_is_by_analogy": true}, {"formula": "LaNiGa2", "space_group": "Cmmm", "share_of_atoms": 0.182, "formation_energy_eV_per_atom": -0.672, "structure_is_from": "the Materials Project"}, {"formula": "LaNi4Ga", "space_group": "Cmmm", "share_of_atoms": 0.136, "formation_energy_eV_per_atom": -0.408, "structure_is_by_analogy": true}], "energy_above_that_mixture_meV_per_atom": 55}, "notes_on_the_results": {"notes": ["The relaxed crystal is itself among the listed phases, one from Alexandria.", "No lower state came from starting with parallel or opposed spins."]}, "run_times": {"relaxation_and_ground_state": ["The learned potential PET-OMat, first guess at the structure, which DFT may not use (11 atoms): 7 s on 4 vCPUs (Intel Xeon).", "r²SCAN single point, 11 runs: from 11 s (11 atoms, 192 k-points, spin-polarised, light settings) to 52 s (22 atoms, 96 k-points, spin-polarised, light settings) on 4 vCPUs, summing to 4.2 min.", "r²SCAN relaxation (11 atoms, 240 k-points, 5 steps): 18 s on 4 vCPUs (AMD EPYC 9R45).", "r²SCAN single point with band energies (11 atoms, 240 k-points, bands at 229 k-points): 10 s on 16 vCPUs (AMD EPYC).", "Together these used 21 vCPU-minutes."]}}